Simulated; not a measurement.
{"formula": "ScBO3", "space_group": "R-3c", "property": "Seebeck coefficient against doping and temperature", "of": {"carriers": "electrons"}, "method": {"name": "Boltzmann equation at a constant relaxation time, on r²SCAN's bands with spin–orbit coupling", "program": "The DFT code and BoltzTraP2 26.3.1"}, "notes": ["BoltzTraP2 interpolated the bands from 174 k-points that symmetry leaves distinct, and misses further points near the edges by about 1 meV.", "Each mass is that of one parabolic band with as many electrons and the same conductivity or Seebeck coefficient.", "The values without an axis are for grains of all orientations side by side.", "While one sign of carrier conducts, the coefficient depends on how the relaxation time changes with energy, and not on its length. The second set of values has scattering in proportion to the density of states, which in doped crystals missed measurements by more, nearly always falling short, and sometimes had the wrong sign.", "Doping only moves the Fermi level in the static crystal's bands, which is crude at 10²¹ per cm³. Phonon drag and polarons are left out, and whether the crystal can be so doped or so heated isn't calculated.", "The remaining notes are on the crystal's structure and ground state.", "The gap in r²SCAN is typically 20 to 30% too narrow, by our tests."], "caution": "Some of these results are doubtful; see the notes after them.", "structure": {"cell": {"a": 4.763, "c": 15.302}, "sites": [["Sc", "6b", 0, 0, 0], ["B", "6a", 0, 0, 0.25], ["O", "18e", 0.2893, 0, 0.25]], "relaxed_in": "r²SCAN", "starting_structure": "a measured one from the Crystallography Open Database"}, "values": {"net_doping_per_cm3": [1e+18, 1e+19, 1e+20, 1e+21], "seebeck_coefficient_microvolt_per_K": {"300 K": [-645, -447, -253, -94], "600 K": [-737, -539, -343, -160], "900 K": [-792, -593, -396, -206]}, "seebeck_coefficient_with_scattering_by_density_of_states_microvolt_per_K": {"300 K": [-590, -392, -202, -55], "600 K": [-679, -481, -285, -106], "900 K": [-730, -531, -334, -144]}, "seebeck_coefficient_by_axis_microvolt_per_K": {"a": {"300 K": [-645, -447, -254, -94], "600 K": [-738, -540, -344, -161], "900 K": [-794, -595, -398, -208]}, "c": {"300 K": [-644, -446, -253, -92], "600 K": [-735, -537, -340, -158], "900 K": [-788, -589, -392, -201]}}, "conductivity_over_relaxation_time_1e18_per_ohm_m_s": {"300 K": [0.017, 0.17, 1.7, 16], "600 K": [0.015, 0.15, 1.5, 14], "900 K": [0.013, 0.13, 1.3, 12]}, "conductivity_over_relaxation_time_by_axis_1e18_per_ohm_m_s": {"a": {"300 K": [0.017, 0.17, 1.7, 16], "600 K": [0.015, 0.15, 1.5, 14], "900 K": [0.013, 0.13, 1.3, 12]}, "c": {"300 K": [0.017, 0.17, 1.7, 16], "600 K": [0.015, 0.15, 1.5, 14], "900 K": [0.013, 0.13, 1.3, 12]}}, "fermi_level_above_the_conduction_band_bottom_eV": {"300 K": [-0.13, -0.07, 0.0, 0.1], "600 K": [-0.32, -0.2, -0.08, 0.07], "900 K": [-0.53, -0.35, -0.17, 0.03]}, "conductivity_mass_in_electron_masses": {"300 K": [1.6, 1.6, 1.7, 1.8], "600 K": [1.8, 1.8, 1.9, 2.0], "900 K": [2.2, 2.2, 2.2, 2.4]}, "seebeck_mass_in_electron_masses": {"300 K": [3.2, 3.2, 3.2, 3.3], "600 K": [3.3, 3.3, 3.3, 3.4], "900 K": [3.4, 3.4, 3.4, 3.4]}, "highest_power_factor_over_relaxation_time_1e10_W_per_m_K2_s": {"300 K": 15, "600 K": 36, "900 K": 51}, "doping_at_that_power_factor_per_cm3": {"300 K": 5e+20, "600 K": 1e+21, "900 K": 1e+21}, "seebeck_coefficient_at_that_power_factor_microvolt_per_K": {"300 K": -136, "600 K": -160, "900 K": -206}, "gap_of_these_bands_eV": 4.8}, "ground_state": {"method": "r²SCAN", "program": "dft", "energy_above_hull_meV_per_atom": 0, "magnetic_order": "none"}, "notes_on_the_results": {"notes": ["The bands have a gap of 4.80 eV, against a gap of 4.81 eV without spin–orbit coupling.", "Within 0.3 eV of their bottom, the conduction bands have minima at the zone-boundary point k = (0, 0.5, 1) (3 valleys). Here k is in the reciprocal axes of the conventional cell. Valleys with a barrier of under 15 meV between them count as one.", "The highest power factor is sought among the dopings of 10¹⁷ to 10²¹ per cm³ that give the coefficient the carriers' own sign, and leave the Fermi level within 0.5 eV of the gap. At 600 and 900 K it is still rising at one of those limits."], "on_the_method": {"known_error": "In our only tests with gaps over 1 eV in r²SCAN, on three oxides and TiCoSb, whose gaps reach 2.2 eV, it fell short of all 14 measured coefficients, typically by a third."}}, "run_times": {"this_property": ["r²SCAN+SOC single point with band energies, 2 runs (10 atoms, 108 k-points): 6 s (bands at 49 k-points) and 10 s (bands at 153 k-points) on 16 vCPUs (AMD EPYC).", "BoltzTraP2, band interpolation and Boltzmann transport (10 atoms, 13 bands, 174 irreducible k-points): 8 s on 4 vCPUs (AMD EPYC).", "BoltzTraP2, band interpolation and search for valleys (10 atoms, 13 bands, 174 irreducible k-points): 4 s on 4 vCPUs (AMD EPYC).", "Together these used 5.1 vCPU-minutes."]}}